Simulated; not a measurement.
{"formula": "LaYS2", "space_group": "R3m", "property": "relaxed structure and formation energy", "method": {"name": "r²SCAN", "program": "dft", "known_error": "On compounds other than oxides and halides in our tests, it missed measured formation enthalpies by 0.06 eV per atom and volumes by 1.6% on average. Its competing phases and elements may have used any of our builds. Put on one zero, their energies agreed within 0.13 meV per atom in nine of ten, but about one magnetic run in fifty ended in another state."}, "notes": ["A learned potential took the relaxation's first steps, and DFT finished it. No distortion of lower symmetry was looked for, except any that an order of spins or orbitals brings, so the crystal may be unstable against one.", "The hull is built from a list of measured and predicted phases of these elements, in the same method. Most of those were relaxed by a learned potential and then loosely by DFT, which in a few left the potential's cell as it was.", "In our tests the cohesive energies of 22 transition metals missed by 0.4 eV per atom on average, and a compound carries its elements' errors in proportion.", "The states at the Fermi level are averaged over about 0.1 eV.", "A label such as S1 counts that element's sites, in the structure's order.", "The formation energy is relative to double hcp La, hcp Y (ferromagnetic in r²SCAN, unlike the real metal; the moments lower that metal by about 40 meV per Y atom) and orthorhombic S₈."], "values": {"formation_energy_eV_per_atom": -2.296, "energy_above_hull_meV_per_atom": 58, "cohesive_energy_eV_per_atom": 5.79, "band_gap_eV": 0.0, "states_at_fermi_level_per_eV_per_atom": 0.23, "unenhanced_sommerfeld_coefficient_mJ_per_K2_per_mol_of_atoms": 0.53, "density_g_per_cm3": 5.12, "volume_Å3_per_atom": 23.67, "magnetic_order": "none", "dimensions_of_bonding": 3, "is_polar": true, "nearest_neighbours_Å": {"Y–S": 2.71, "La–S": 2.91}, "neighbours": {"La": "6 S (3 at 2.91 and 3 at 3.05 Å), 1 Y at 3.72 Å and 6 La at 3.95 Å [LaS₆ trigonal prism]", "Y": "6 S (3 at 2.71 and 3 at 2.84 Å) and 1 La at 3.72 Å [YS₆ octahedron]", "S1": "3 Y at 2.71 Å and 3 La at 2.91 Å", "S2": "3 Y at 2.84 Å and 3 La at 3.05 Å"}, "shortest_distances_of_other_pairs_Å": {"Y–Y": 3.95}, "lowest_mixture_of_other_formulas": [{"formula": "LaY2S3", "space_group": "P-3m1", "share_of_atoms": 0.75, "formation_energy_eV_per_atom": -2.325, "structure_is_from": "OQMD"}, {"formula": "LaS", "space_group": "Fm-3m", "share_of_atoms": 0.25, "formation_energy_eV_per_atom": -2.435, "structure_is_from": "the Materials Project"}], "energy_above_that_mixture_meV_per_atom": 56}, "structure": {"cell": {"a": 3.953, "c": 20.988}, "sites": [["La", "3a", 0, 0, 0], ["Y", "3a", 0, 0, 0.1773], ["S", "3a", 0, 0, 0.5805], ["S", "3a", 0, 0, 0.7632]], "relaxed_in": "r²SCAN", "before_relaxation": {"source": "a calculated one from the Alexandria database", "space_group": "R3m", "cell": {"a": 3.955, "c": 20.942}, "sites": [["La", "3a", 0, 0, 0], ["Y", "3a", 0, 0, 0.1774], ["S", "3a", 0, 0, 0.5815], ["S", "3a", 0, 0, 0.7623]]}}, "notes_on_the_results": {"notes": ["Through its 6 S, La shares a face with 1 Y, edges with 6 La and 3 Y, and corners with 9 Y. Through its 6 S, Y shares a face with 1 La, edges with 3 La and 6 Y, and corners with 9 La.", "The crystal lies 58 meV per atom above another structure of this formula, one built by analogy with a form of LaTmS₂, in space group R-3m. That structure has a formation energy of −2.354 eV per atom and 23.3 Å³ per atom, and is listed with 4 atoms in its primitive cell. On its own mesh of k-points, that structure's gap is zero in r²SCAN.", "No lower state came from starting with parallel or opposed spins.", "It has no gap, as the valence and conduction bands overlap, by at least 0.47 eV."]}, "run_times": {"relaxation_and_ground_state": ["The learned potential PET-MAD, first guess at the structure, which DFT may not use (4 atoms): 11 s on 4 vCPUs (Intel Xeon).", "r²SCAN single point, 6 runs: from 7 s (4 atoms, 108 k-points, spin-polarised) to 16 s (8 atoms, 196 k-points, spin-polarised, light settings) on 4 vCPUs (Intel Xeon), summing to 67 s.", "r²SCAN single point, 2 runs (8 atoms, 196 k-points, spin-polarised, light settings): 19 to 30 s each on 16 vCPUs (Intel Xeon).", "r²SCAN relaxation (4 atoms, 400 k-points, 4 steps): 11 s on 4 vCPUs (Intel Xeon).", "r²SCAN relaxation (4 atoms, 2,704 k-points, 5 steps): 10 s on 16 vCPUs (AMD EPYC).", "r²SCAN single point with band energies, 3 runs (4 atoms, 500 k-points): from 8 s (bands at 30 k-points) to 17 s (bands at 266 k-points) on 4 vCPUs (Intel Xeon), summing to 33 s.", "r²SCAN single point with band energies (4 atoms, 500 k-points, bands at 838 k-points): 24 s on 16 vCPUs (Intel Xeon).", "Together these used 30 vCPU-minutes."]}}